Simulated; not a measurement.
{"formula": "K2PdPtO4", "space_group": "Amm2", "property": "refractive index and optical absorption", "method": {"name": "r²SCAN by independent particles, moved to HSE06's gap, without excitons, local fields, phonons or spin–orbit coupling", "program": "dft", "known_error": "We have no test on magnets, and in our tests on 54 other crystals with direct gaps over 1.2 eV, it missed the refractive index measured below the gap by 3% on average."}, "notes": ["Spin–orbit coupling, which is left out, may change the gap and this spectrum.", "The onsets share the error of HSE06's gap. In our one test on a magnet of a 4d or 5d metal HSE06's gap was about 2 eV wider than the measured one, and in 44 magnetic insulators of 3d metals it missed by 0.7 eV on average.", "The remaining notes are on the crystal's structure and ground state.", "The magnetic orders were compared without spin–orbit coupling, which is strong on Pt, and can change which is lowest.", "r²SCAN can choose the wrong magnetic order, or give one to a crystal that really has none."], "caution": "Some of these results are doubtful; see the notes after them.", "values": {"refractive_index_at_long_wavelengths": 2.38, "electronic_permittivity": 6.19, "refractive_index_at_589_nm": 1.91, "refractive_index_at_589_nm_by_polarisation": {"along a": 1.9, "along b": 1.66, "along c": 2.17}, "birefringence_at_long_wavelengths": 1.679, "birefringence_at_589_nm": 0.509, "abbe_number": null, "onset_of_direct_absorption_at_1_per_μm_eV": 1.66, "onset_above_band_gap_eV": 0.06, "onset_of_direct_absorption_at_10_per_μm_eV": 1.8, "direct_absorption_at_589_nm_per_μm": 41, "efficiency_of_an_ideal_solar_cell_0.5_μm_thick_by_direct_absorption_percent": 28.4}, "structure": {"cell": {"a": 5.959, "b": 4.318, "c": 11.785}, "sites": [["K", "2a", 0, 0, 0], ["K", "2b", 0.5, 0, 0.4069], ["Pd", "2a", 0, 0, 0.7052], ["Pt", "2b", 0.5, 0, 0.6999], ["O", "4c", 0.2484, 0, 0.5935], ["O", "4c", 0.259, 0, 0.8117]], "relaxed_in": "r²SCAN", "starting_structure": "a calculated one from the Open Quantum Materials Database"}, "ground_state": {"method": "r²SCAN", "program": "dft", "energy_above_hull_meV_per_atom": 54, "magnetic_order": "antiferromagnetic"}, "notes_on_the_results": {"notes": ["Every transition is moved up by 1.03 eV, which makes the least direct gap 1.64 eV, as in HSE06. The band gap in HSE06 is 1.59 eV, and without phonons nothing is absorbed between the two.", "The transition across r²SCAN's least direct gap is forbidden or nearly so: its Kane energy 2|p|²/m is under 0.01 eV. No transition at that point up to 3.0 eV higher has a mean Kane energy of 1 eV.", "The polarisations' onsets lie close together: their spread, from where one reaches 1 per μm to where all do, is 0.04 eV.", "Up to 9 eV, the mean ε₂, smoothed by 0.1 eV, has 5 peaks, of which the lowest in energy and the most prominent are 21 at 1.9 eV, 1.9 at 5.0 eV, 4.2 at 5.7 eV and 6.0 at 7.5 eV.", "Light of 589 nm lies above the direct gap, so the index there is the real part of a complex one, which we haven't tested and which can change fast with the wavelength. The mean index doesn't rise from 656 nm to 486, where it is 3.47 and 1.47, so it has no Abbe number.", "The mean indices, the absorption, its onsets and the efficiency are from n and k averaged over the three principal polarisations, whose permittivities are the eigenvalues of the complex tensor. The electronic permittivity is the mean of those eigenvalues in the static limit, and so needn't be the mean index squared. At 589 nm the three polarisations have indices of 1.66, 1.90 and 2.17, and coefficients 4πk/λ of 0.67, 116 and 7.0 per μm. Where the polarisations differ much, a real film or powder can be far from their mean, depending on its grains' size and orientation. For the second polarisation, ε₁ is negative, and a flat face would reflect 80% of the light, so the coefficient says how fast light dies away inside the crystal, and not how much of a beam is absorbed. Strong transitions at lower photon energies push at least one polarisation's ε₁ near or below zero there. Local fields and those transitions' lifetimes would move and weaken that resonance, so the values at this wavelength are only rough.", "Sunlight (AM1.5G) offers 25.7 mA/cm² above the band gap of 1.59 eV, of which a film 500 nm thick on a mirror, with no reflection at its front, absorbs 23.8. With only the radiative loss of a perfect absorber with that gap, a film's efficiency would be 28.4%. That is as uncertain as the absorption near the edge.", "The shift exceeds the gap that it corrects, so the strength of the absorption near the edge is uncertain. Where that absorption is strong, the index is uncertain too, even at long wavelengths. In a magnet one shift for all transitions is crude, and those within an ion's own shell, which colour many such crystals, are missing. If p, d or f levels of Pt form a band edge, spin–orbit coupling mixes them, which can brighten a weak or forbidden transition, though not one that parity forbids.", "The order of its spins splits polarisations that the given structure makes alike, so the spread of the onsets is unsure, and the birefringence may owe something to that order.", "HSE06 can hold up moments and open a false gap in a compound of a 4d or 5d metal that is really a metal, as many ruthenates and molybdates are.", "The remaining notes are on the crystal's structure and ground state.", "Without a U, the gap in r²SCAN of a compound with moments on an open d shell can be several times too narrow."]}, "run_times": {"this_property": ["HSE06 single point with band energies (16 atoms, 24 k-points, bands at 5 k-points, spin-polarised): 74 s on 16 vCPUs (Intel Xeon).", "r²SCAN single point with independent-particle optics (16 atoms, 150 k-points, 158 bands, k·p interpolation between the k-points, spin-polarised): 3.0 min on 16 vCPUs (Intel Xeon).", "r²SCAN single point with independent-particle optics (16 atoms, 150 k-points, 1 k-point for the optics, 43 empty bands, spin-polarised): 90 s on 16 vCPUs (Intel Xeon).", "Together these used 91 vCPU-minutes."]}}